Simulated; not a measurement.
{"formula": "La3Pd4Zn4", "space_group": "Immm", "property": "electric field gradients and quadrupole couplings", "method": {"name": "r²SCAN", "program": "dft", "known_error": "In our tests on 74 crystals, 83 quadrupole couplings of various elements lay typically 10% from the measured ones, and within 25% four times in five, though small ones can be far off."}, "notes": ["The gradients are for atoms at rest. Vzz is the tensor's principal value of largest size. A coupling is the size of eQVzz/h, for the isotope's tabulated quadrupole moment Q (Stone, IAEA, INDC(NDS)-0833, 2021). A site's number counts its element's sites in the structure's order."], "caution": "Some of these results are doubtful; see the notes after them.", "values": {"sites": {"La1": {"Vzz_1e21_V_per_m2": -0.77, "asymmetry": 0.03, "Vzz_axis": "along c (towards a neighbouring Pd)", "isotope": "139La", "quadrupole_coupling_size_MHz": 3.84, "highest_NQR_line_MHz": 0.824}, "La2": {"Vzz_1e21_V_per_m2": -7.05, "asymmetry": 0.23, "Vzz_axis": "along a", "isotope": "139La", "quadrupole_coupling_size_MHz": 35.1, "highest_NQR_line_MHz": 7.49}, "Pd1": {"Vzz_1e21_V_per_m2": null}, "Pd2": {"Vzz_1e21_V_per_m2": null}, "Zn": {"Vzz_1e21_V_per_m2": -2.18, "asymmetry": 0.35, "isotope": "67Zn", "quadrupole_coupling_size_MHz": 6.44, "highest_NQR_line_MHz": 1.89}}}, "structure": {"cell": {"a": 4.197, "b": 7.426, "c": 14.445}, "sites": [["La", "2a", 0, 0, 0], ["La", "4j", 0.5, 0, 0.3697], ["Pd", "4h", 0, 0.1981, 0.5], ["Pd", "4i", 0, 0, 0.2163], ["Zn", "8l", 0, 0.3103, 0.3272]], "relaxed_in": "r²SCAN", "starting_structure": "a calculated one from the Materials Project"}, "ground_state": {"method": "r²SCAN", "program": "dft", "energy_above_hull_meV_per_atom": 0, "magnetic_order": "none"}, "notes_on_the_results": {"notes": ["In 10²¹ V/m², Vzz comes out as −12.5 (asymmetry 0.97) at Pd1 and +11.6 (asymmetry 0.45) at Pd2. That isn't given as a value, since it's what is left of large parts that cancel, on which our codes have disagreed.", "At La1, a coarser mesh of k-points changes the gradient by 13%.", "At Zn, a coarser mesh of k-points may change the gradient by up to a quarter, or by 0.04 × 10²¹ V/m² where it is small.", "Where the asymmetry is near 1, Vzz's sign and axis say little."]}, "run_times": {"this_property": ["r²SCAN single point with electric field gradients (11 atoms, 960 k-points): 14 s on 16 vCPUs (AMD EPYC).", "r²SCAN single point with electric field gradients (11 atoms, 432 k-points): 23 s on 4 vCPUs (AMD EPYC).", "Together these used 5.3 vCPU-minutes."]}}